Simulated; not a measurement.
{"formula": "CaMgPt2Ga2", "space_group": "P-3m1", "property": "Bader charges", "method": {"name": "r²SCAN, with Bader's analysis of the density", "program": "our DFT code", "known_error": "In our tests on over 100 crystals, our DFT code's and VASP's mean charges of an element differed by 0.01 e in the median, and by about 0.3 e at most, in perchlorates, where our DFT code's match a calculation with all the electrons."}, "notes": ["A Bader charge is not an oxidation state: in a salt it's usually smaller, and in an alloy it also counts how the atoms share the space.", "Our own script averages the atoms' charges, and gives any maximum of the density on a bond between two like atoms of a non-metal or metalloid to those atoms.", "Electrons between the atoms, as in an electride, count as an atom's unless the density has a maximum there.", "The values leave out spin–orbit coupling."], "structure": {"cell": {"a": 4.347, "c": 6.921}, "sites": [["Ca", "1a", 0, 0, 0], ["Mg", "1b", 0, 0, 0.5], ["Pt", "2d", "1/3", "2/3", 0.3041], ["Ga", "2d", "1/3", "2/3", 0.7014]], "relaxed_in": "r²SCAN", "starting_structure": "a calculated one from the Alexandria database"}, "values": {"mean_charges_e": {"Ca": 1.46, "Mg": 1.62, "Pt": -1.73, "Ga": 0.19}, "mean_basin_volumes_Å3": {"Ca": 14.1, "Mg": 5.5, "Pt": 29.5, "Ga": 17.3}}, "ground_state": {"method": "r²SCAN", "program": "our DFT code", "energy_above_hull_meV_per_atom": 0, "magnetic_order": "none"}, "run_times": {"this_property": ["Our DFT code, r²SCAN single point with Bader charges (6 atoms, 972 k-points): 21 s on 4 vCPUs (AMD EPYC)."]}}